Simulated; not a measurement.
{"formula": "LaScPd4", "space_group": "Cmcm", "property": "optical response and colour of a metal", "method": {"name": "r²SCAN", "program": "dft", "known_error": "In our tests on 21 metals, its reflectance near 633 nm missed the measured one by 4 percentage points in the median, but by 19 to 28 in copper, TiN and AuAl₂, and in an earlier test by 38 in VN."}, "notes": ["The spectrum is that of independent particles, without local fields or spin–orbit coupling. The free electrons' damping isn't calculated, but taken as 0.1 eV. The transitions between bands are smeared by 0.1 eV, and their lifetimes, which would smooth peaks and dips, are left out.", "A reflectance is a flat surface's at normal incidence, and the colour is that of its mirror reflection in daylight. They and ε are means over polarisations. The film is free-standing and has that mean ε, and the sunlight is AM1.5G. The sphere is far smaller than the wavelength, and a value for a range is a mean over photon energy. The dip is the lowest clear local minimum from 390 to 750 nm, and its place is only rough.", "r²SCAN misplaces the f levels of La, so the transitions from or to them are unreliable.", "The lowest plasmon is taken as the first energy at which ε₁ rises through zero with an ε₂ under 2, or under 5 if that zero is sharp. The strongest peak of energy loss can lie far higher. Over 8 eV ε₁ often grazes zero, so the plasmon can be many eV wide, and another zero could have counted. Its energy hasn't been tested against measurement."], "structure": {"cell": {"a": 4.128, "b": 19.819, "c": 5.605}, "sites": [["La", "4c", 0, 0.2835, 0.25], ["Sc", "4c", 0, 0.5712, 0.25], ["Pd", "4a", 0, 0, 0], ["Pd", "4c", 0, 0.4324, 0.25], ["Pd", "8f", 0, 0.1406, 0.0021]], "relaxed_in": "r²SCAN", "starting_structure": "a calculated one from the Alexandria database"}, "values": {"unscreened_plasma_energy_of_free_electrons_eV": 2.69, "least_unscreened_plasma_energy_over_polarisations_eV": 2.45, "polarisation_of_plasmon_and_onset": "along c", "lowest_plasmon_eV": 9.45, "interband_onset_eV": null, "reflectance_percent": {"450 nm": 53, "550 nm": 52, "633 nm": 51, "650 nm": 50}, "permittivity_at_633_nm": {"ε1": 9.7, "ε2": 22}, "dip_in_reflectance": {"wavelength_nm": 700, "reflectance_percent": 48}, "interband_ε2": {"0.5 eV": 60, "0.75 eV": 36, "1 eV": 26, "1.25 eV": 25, "1.5 eV": 19, "2 eV": 23, "3 eV": 17, "5 eV": 7.8}, "colour_CIELAB": {"L*": 78, "a*": -2, "b*": -1, "C*": 2}, "sunlight_absorbed_by_an_opaque_piece_percent": 46, "daylight_through_a_10_nm_film_percent": 19, "width_of_hyperbolic_range_eV": 0.0, "absorption_of_a_small_sphere_in_water_um2_per_um3": {"400 to 700 nm": 12, "700 to 1350 nm": 5.2}, "mean_interband_ε2_from_800_to_2500_nm": 31}, "ground_state": {"method": "r²SCAN", "program": "dft", "energy_above_hull_meV_per_atom": 61, "magnetic_order": "none"}, "notes_on_the_results": {"notes": ["The free electrons' plasma energy is 2.69 eV (2.4 along a, 2.6 along b and 3.0 along c). The plasmon is given for light polarised along c, where the crystal conducts best. That polarisation's ε₁ first rises through zero at 0.56 eV, but with an ε₂ of 40 that is too damped to count as a plasmon. The lowest zero that is sharp, or has little loss, is the plasmon at 9.45 eV.", "Up to 8 eV, the mean ε₂ of the transitions between bands has a local peak of 25 at 2.4 eV. For light polarised along c, the ε₂ of the transitions between bands is already over 1 at 0.3 eV, the lowest energy that is looked at, so no onset is given. A clear window, in which it stays under 1 just above the plasmon, is looked for only where the plasmon lies under 5 eV.", "At 633 nm, depending on the polarisation, it reflects 49% along a, 52% along b and 52% along c, a contrast of 3 points.", "The absorption of a small sphere of it in water has no strong, clear peak between 0.5 and 5 eV, but rises to 70 μm² per μm³ by 5 eV. The sphere's plasmon needs ε₁ near −3.5 and a small ε₂.", "From 0.3 eV, the lowest energy that is looked at, to 1.17 eV, ε₁ is negative for one polarisation and positive for another, and that is the widest of several such stretches. But to count as hyperbolic it has to be larger in size than ε₂ in both, and no such range is 0.05 eV wide. Within that stretch it comes nearest at 0.36 eV, where ε is 38 + 96i along a, −14 + 62i along b and −24 + 49i along c."]}, "run_times": {"this_property": ["r²SCAN single point with independent-particle optics (12 atoms, 336 k-points, 168-point k-mesh for the optics, 236 bands, k·p interpolation between the k-points): 6.2 min on 4 vCPUs (Intel Xeon)."]}}